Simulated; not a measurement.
{"formula": "La3Ni3Zn", "space_group": "Cmcm", "property": "relaxed structure and formation energy", "method": {"name": "r²SCAN", "program": "dft", "known_error": "On alloys and other crystals with few anions or none in our tests, it missed measured formation enthalpies by 0.05 eV per atom and volumes by 1.5% on average. Its competing phases and elements may have used one too. Put on one zero, their energies agreed within 0.13 meV per atom in nine of ten, but about one magnetic run in fifty ended in another state."}, "notes": ["A learned potential took the relaxation's first steps, and DFT finished it. No distortion of lower symmetry was looked for, except any that an order of spins or orbitals brings, so the crystal may be unstable against one.", "The hull is built from a list of measured and predicted phases of these elements, in the same method. Most of those were relaxed by a learned potential and then loosely by DFT, which in a few left the potential's cell as it was.", "In our tests the cohesive energies of 22 transition metals missed by 0.4 eV per atom on average, and a compound carries its elements' errors in proportion.", "The states at the Fermi level are averaged over about 0.1 eV.", "A label such as La1 counts that element's sites, in the structure's order.", "The formation energy is relative to double hcp La, ferromagnetic fcc Ni and hcp Zn.", "Our list of phases has no other structure of this formula, so none was compared."], "values": {"formation_energy_eV_per_atom": -0.304, "energy_above_hull_meV_per_atom": 0, "cohesive_energy_eV_per_atom": 4.19, "band_gap_eV": 0.0, "states_at_fermi_level_per_eV_per_atom": 0.74, "unenhanced_sommerfeld_coefficient_mJ_per_K2_per_mol_of_atoms": 1.75, "density_g_per_cm3": 7.43, "volume_Å3_per_atom": 21.02, "magnetic_order": "none", "dimensions_of_bonding": 3, "is_polar": false, "nearest_neighbours_Å": {"Ni–Zn": 2.53, "Ni–Ni": 2.64, "La–Ni": 2.87}, "neighbours": {"La1": "7 Ni (2 at 2.92, 1 at 3.05 and 4 at 3.20 Å), 2 Zn at 3.41 Å and 6 La (2 at 3.46 and 4 at 3.66 Å)", "La2": "6 Ni at 2.87 to 3.07 Å, 3 Zn (1 at 3.23 and 2 at 3.34 Å) and 6 La at 3.46 to 3.98 Å", "Ni1": "2 Ni at 2.64 Å (120° apart) and 7 La (2 at 2.92, 4 at 3.04 and 1 at 3.05 Å)", "Ni2": "2 Zn at 2.53 Å, 2 Ni at 2.64 and 2.68 Å and 6 La at 2.87 to 3.20 Å", "Zn": "4 Ni at 2.53 Å and 8 La (2 at 3.23, 4 at 3.34 and 2 at 3.41 Å) [icosahedron]"}, "lowest_mixture_of_other_formulas": [{"formula": "LaNi", "space_group": "Cmcm", "share_of_atoms": 0.46, "formation_energy_eV_per_atom": -0.264, "structure_is_from": "the Materials Project"}, {"formula": "La3Ni4Zn2", "space_group": "C2/m", "share_of_atoms": 0.391, "formation_energy_eV_per_atom": -0.342, "structure_is_from": "OQMD"}, {"formula": "La11Ni4Zn9", "space_group": "Cmmm", "share_of_atoms": 0.149, "formation_energy_eV_per_atom": -0.332, "structure_is_from": "Alexandria"}], "energy_above_that_mixture_meV_per_atom": 0}, "structure": {"cell": {"a": 4.284, "b": 10.061, "c": 13.655}, "sites": [["La", "4c", 0, 0.0067, 0.25], ["La", "8f", 0, 0.2877, 0.1043], ["Ni", "4c", 0, 0.7034, 0.25], ["Ni", "8f", 0, 0.4286, 0.5829], ["Zn", "4a", 0, 0, 0]], "relaxed_in": "r²SCAN", "before_relaxation": {"source": "a calculated one from the Materials Project", "space_group": "Cmcm", "cell": {"a": 4.272, "b": 10.225, "c": 13.629}, "sites": [["La", "4c", 0, 0.0073, 0.25], ["La", "8f", 0, 0.289, 0.104], ["Ni", "4c", 0, 0.7076, 0.25], ["Ni", "8f", 0, 0.426, 0.5859], ["Zn", "4a", 0, 0, 0]]}}, "notes_on_the_results": {"notes": ["The relaxed crystal is itself among the listed phases, one from the Materials Project, and the Materials Project or the COD lists a sample in its space group.", "No lower state came from starting with parallel or opposed spins."]}, "run_times": {"relaxation_and_ground_state": ["r²SCAN single point, 3 runs (14 atoms): from 22 s (120 k-points, light settings) to 35 s (40 k-points, spin-polarised) on 4 vCPUs (AMD EPYC), summing to 85 s.", "r²SCAN single point, 9 runs: from 13 s (14 atoms, 120 k-points, spin-polarised, light settings) to 34 s (28 atoms, 64 k-points, spin-polarised, light settings) on 16 vCPUs (AMD EPYC), summing to 3.1 min.", "r²SCAN relaxation (14 atoms, 180 k-points, 7 steps): 26 s on 16 vCPUs (AMD EPYC).", "r²SCAN single point with band energies (14 atoms, 160 k-points, bands at 147 k-points): 28 s on 16 vCPUs (AMD EPYC).", "Together these used 70 vCPU-minutes."]}}